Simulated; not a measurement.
{"series": "Permittivity and gap: perovskite CaTiO₃ with 1 M for Ca and 1 Zr for Ti in 8 formula units, with its cations in a quasi-random order, stress-free", "what_changes": "M", "about": "These values are gathered from the members' own records, and the series may have further members that aren't given here. A pair of members is compared in the methods that have both. The methods disagree on it if two put it in opposite orders, each by more than any stated margin, and it's otherwise too close to tell if one is within that margin. Signs are counted likewise. A percentage is null where the mean size is within the margin. Agreement between methods doesn't show that they're right.", "quantities": [{"quantity": "1000 over the mean static permittivity", "methods_and_checks": ["DFT in VASP at 0 K, in small ordered cells, from structures that the learned potential PET-MAD proposed. Each functional has its own relaxations. A ferroelectric cell's permittivity is that of one frozen domain. So a dopant or strain that makes it more polar can lower it here, and yet raise it at room temperature, by bringing the Curie point nearer. No such permittivity has a check against measurements. Of the checks against measurements that bear on such cells, r²SCAN+rVV10 passed 2 and missed 3, as the members' records say. It missed the check of changes with doping and alloying. A doped cell is one arrangement in one shape of cell, either of which can decide the sign of a change. Undoped CaTiO₃'s permittivity in r²SCAN+rVV10 is about 290 to 590 along its axes, against a measured 170 at room temperature (quoted by Železný and others)."], "members": [{"member": "Ba", "note": "Its own record lists a doubt."}, {"member": "Sr", "note": "By formal charges, its ions' shifts give a polarisation in µC/cm² of 8 in r²SCAN+rVV10, 8.4 in PBEsol and 6.5 in the LDA. Its own record lists a doubt.", "r²SCAN+rVV10": 6.7, "PBEsol": 7.4, "LDA": 5.2}]}, {"quantity": "the permittivity between fields of ±1 MV/cm along the most polarisable axis", "methods_and_checks": ["DFT in VASP at 0 K, in small ordered cells, from structures that the learned potential PET-MAD proposed. Each functional has its own relaxations. Of the checks against measurements that bear on such cells, r²SCAN+rVV10 passed none and missed 1, as the members' records say. A doped cell is one arrangement in one shape of cell, either of which can decide the sign of a change."], "members": [{"member": "Ba", "note": "Its own record lists a doubt."}, {"member": "Sr", "note": "Its own record lists a doubt.", "r²SCAN+rVV10": 169.0, "PBEsol": 180.0, "LDA": 143.0}]}, {"quantity": "the gap, in eV", "methods_and_checks": ["DFT in VASP at 0 K, in small ordered cells, from structures that the learned potential PET-MAD proposed. Each functional has its own relaxations, but for the hybrids and any G₀W₀, which are on the r²SCAN+rVV10 structures. Of the checks against measurements that bear on such cells, HSE06 passed 1 and missed none, as the members' records say. A doped cell is one arrangement in one shape of cell, either of which can decide the sign of a change."], "members": [{"member": "Ba", "note": "Its own record lists a doubt.", "r²SCAN+rVV10": 2.9, "PBEsol": 2.58, "LDA": 2.5, "HSE06": 4.06, "dielectric-dependent hybrid": 4.13}, {"member": "Sr", "note": "Its own record lists a doubt.", "r²SCAN+rVV10": 2.84, "PBEsol": 2.48, "LDA": 2.4, "HSE06": 4.02, "dielectric-dependent hybrid": 4.01}], "agreement": {"margin": 0.02, "all methods": {"on_each_member's_sign": {"agree": 2, "disagree": 0}, "on_each_pair's_order": {"agree": 1, "disagree": 0}}, "PBEsol against r²SCAN+rVV10": {"on_each_member's_sign": {"agree": 2, "disagree": 0}, "on_each_pair's_order": {"agree": 1, "disagree": 0}, "mean_difference": -0.34, "mean_absolute_difference_as_percent_of_the_mean_size": 11.8, "mean_absolute_difference_in_changes_between_members_as_percent_of_their_mean_size": 66.7}, "LDA against r²SCAN+rVV10": {"on_each_member's_sign": {"agree": 2, "disagree": 0}, "on_each_pair's_order": {"agree": 1, "disagree": 0}, "mean_difference": -0.42, "mean_absolute_difference_as_percent_of_the_mean_size": 14.6, "mean_absolute_difference_in_changes_between_members_as_percent_of_their_mean_size": 66.7}, "HSE06 against r²SCAN+rVV10": {"on_each_member's_sign": {"agree": 2, "disagree": 0}, "on_each_pair's_order": {"agree": 1, "disagree": 0}, "mean_difference": 1.17, "mean_absolute_difference_as_percent_of_the_mean_size": 40.8, "mean_absolute_difference_in_changes_between_members_as_percent_of_their_mean_size": 33.3}, "dielectric-dependent hybrid against r²SCAN+rVV10": {"on_each_member's_sign": {"agree": 2, "disagree": 0}, "on_each_pair's_order": {"agree": 1, "disagree": 0}, "mean_difference": 1.2, "mean_absolute_difference_as_percent_of_the_mean_size": 41.8, "mean_absolute_difference_in_changes_between_members_as_percent_of_their_mean_size": 100.0}}}]}